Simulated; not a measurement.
{"title": "A matched pair for the selective deposition of SiO₂: Si(OH)(OtBu)₃, with SiMe₃(NMe₂) as the inhibitor, on W(110) and on SiO₂", "precursor": "Si(OH)(OtBu)₃ [tris(tert-butoxy)(hydroxy)silane]", "inhibitor": "SiMe₃(NMe₂) [(dimethylamino)trimethylsilane]", "co-reactant": "H₂O [water]", "series": ["Selective deposition: Si(OH)(OtBu)₃ [tris(tert-butoxy)(hydroxy)silane], after SiMe₃(NMe₂) [(dimethylamino)trimethylsilane], on two surfaces. The first is each member in turn, and the second is amorphous SiO₂ with 4.1 OH per nm²", "Selective deposition: each precursor, after SiMe₃(NMe₂) [(dimethylamino)trimethylsilane], on two surfaces. The first is bare W(110), and the second is amorphous SiO₂ with 4.1 OH per nm²"], "method": "Plane-wave PAW DFT, on periodic slabs. Learned potentials quenched any glass and proposed the poses and paths, and r²SCAN+rVV10 refined the lowest, so it gives the structures, bond lengths and charges. The other functionals' energies are single points on those structures, with hybrids only where the slab has a gap. A lower pose or path may exist, and only a few sorts of first reaction were searched. On a layer those were up to three sorts at what is left of the surface, and one attack on the inhibitor.", "known_errors": "Such calculations failed our test of whether they predict a measured selectivity. A kinetic rule, which we fixed beforehand, turned their energies into a call of growth on one surface, on the other, or with no selectivity. It was right for 22 of 50 published cases (44%), where always saying “no selectivity” is right for 25. Of the 25 selective cases it got 6 and had 3 backwards, and it called 9 of the other 25 selective. Where all the functionals agreed it was right for 19 of 38. On 24 further cases it got 11, as does that same guess. This tests the slabs, the energies and that rule together, and says nothing of any one energy's accuracy. The simpler comparisons of rates that are given here weren't tested themselves, and neither they nor the methods' agreement should be read as a forecast of whether or where a film grows. Each surface is one small, ideal patch, which is taken to stay as it is. A rate is that of the most reactive site that was found, however scarce, so a face with few such sites can seem as reactive as one with many. Steps, grain boundaries, dirt, later reactions, the precursor's decomposition in the gas and the growth of nuclei are left out, so a ratio of first steps' rates isn't a film's selectivity. This method's transition states missed our check against measurements: r²SCAN+rVV10 put 18 of 19, mostly of small molecules on silicon and metals, lower against the gas than experiments do, and was off by 0.38 eV on average (76% of their mean size, or 3.7 decades in a rate at 250 °C), and rev-vdW-DF2 by 0.30 eV (59%). A second check judged r²SCAN+rVV10's mean errors by pass marks that we fixed beforehand. Its measurements are mostly of small molecules, and its desorptions mostly of weakly bound ones, near 200 K. The 55 free-energy barriers to desorption from metals were 22% off, mostly too high, which passes, but is no better than guessing one value for all (rev-vdW-DF2 was 30% off, mostly too low, and misses). Without Au and Ag r²SCAN+rVV10's error is 32%, which would miss. The 31 on bare oxides and graphite were 18% off, which passes (rev-vdW-DF2 was 29% off, and misses). The 20 prefactors of desorption were 1.5 decades off, mostly too high, which only just passes, but is no better than guessing one value for all. The 16 free-energy barriers to a first reaction on metals were 26% off, mostly too low, which misses (rev-vdW-DF2 was 26% off, mostly too low, and misses). The 14 free-energy barriers to a layer's decomposition on metals were 51% off, mostly too high, which misses, and is no better than guessing one value for all (rev-vdW-DF2 was 50% off, and misses). The worst was four times too high, in a perfect layer that left its fragments no free site, and 3 more layers gave no value. The 10 chances that a precursor reacts at a collision were 4.2 decades off, too high in 8, which misses, and is no better than guessing one value for all (rev-vdW-DF2 was 4.0 decades off, too high in 8, and misses). About half of those references are our estimates from the dose that saturates a face, whereas the calculation is for its best site. The 12 chances that H₂ or CH₄ reacts at a collision with a metal were 1.6 decades off, too high in 12, which passes (rev-vdW-DF2 was 1.0 decades off, too high in 10, and passes). The 43 full layers' densities were 27% off, which misses. On metals the outcome was right for 42 of 43 molecules that react on heating, and 18 of 27 that leave whole, which misses. Another 5 of its slowest cases hadn't ended. No rate was checked for a precursor of Mo, Ru or Hf, on a native oxide, or for any precursor on a layer. The SiO₂ slab isn't in its lowest form. The values here count from the slab as it was prepared, unless they say otherwise.", "definitions": "Energies are electronic ones, in eV, with no zero-point term. A binding energy, a top and a reaction energy count from the surface and the molecule apart, and are negative where they lie lower. A reaction's top is its highest saddle, or what stands in for one, and its products may lie higher still. Its barrier is that top above the whole molecule's bound state, as it's given. No barrier was searched between that state and the gas or a path's start, so the desorption barrier is taken as the binding's size. A reaction's values are those of the site where its path was followed, and its product may lie lower at another. A table of the fastest reaction's rates takes each method's own fastest at each temperature. But on a layer each reaction's way in from the gas was followed too, and gives the top where it's the harder step. A layer's loss counts from the intact layer, with any co-reactant apart. It's that of one of the better-held molecules, so a weaker one may go sooner, and the last ones later. A method that has no value for it is given r²SCAN+rVV10's in the fates. Those and the uptakes are a freshly dosed layer's, before any co-reactant. A star marks what is bound to the surface, and ·H a molecule or ligand that has taken up a hydrogen.", "rates": {"about": "Rates are by transition-state theory, from each named method's energies on r²SCAN+rVV10's structures, with a value for each temperature. The spread is the range of the methods' logarithms. rev-vdW-DF2 and optB88-vdW are close kin, so their agreement shows little. Gases are ideal, with their translation, rigid rotation, symmetry number and spin. Calculated vibrations are r²SCAN+rVV10's harmonic ones, of the whole molecule and of the surface's light atoms that it engages. A small imaginary one counts as real, and any under 50 cm⁻¹ is raised to that. Estimated vibrations come from a rule of ours, which turns a gas's rigid motions into soft vibrations and is fitted to calculated ones, so their prefactors are only typical ones. On 919 calculated states, most of them outside that fit, it misses the free energy's thermal part by 12% on average (about 13-fold in a rate at 280 °C), and by far more with bulky ligands, so it's shifted to match a like calculated state where there is one. For a bulky precursor that is bonded or reacting on an insulator's layer, that shift instead comes from fits of ours to how tightly its structure is held, made on about 4,000 calculated states. With each face left out in turn, they miss those states' thermal part by 5% on average (about threefold in a rate at 250 °C). They're less sure in the most crowded states, and at a top that is no saddle. On a conductor's layer the same fits are used, and are less sure, since they were made on insulators. They're corrected there by half of their mean miss on the clean face, for that precursor or else for others. Every site is taken to cover 0.2 nm², to match the calculated one, to ignore its neighbours and to trap each molecule that strikes it while it's empty. Desorption follows from that by detailed balance. “At once” marks a constant over kT/h, about 10¹³ s⁻¹, where this theory fails and no spread is given. A reaction's rate is how fast an unreacted site is converted for good, if that were its only reaction. A product can fall back until its by-product leaves, or until a further step uses it up, which is assumed to take a second. Only the time that a site spends unreacted is counted, so a rate can exceed that step's. A layer's group that leaves as a molecule counts as lost only once it's in the gas. An H atom that splits off an arriving molecule on a metal is assumed not to return. The rate includes the wait for a molecule, so it can't exceed the collisions, and methods that all reach that limit may still differ on the barrier. Tunnelling, other conformers and a weakly bound molecule's free gliding are left out, so the spread isn't the whole error. These are single steps on an ideal face, and not rates of growth.", "celsius": [150, 250, 350], "pressures_Pa": {"precursor": 10, "inhibitor": 100, "co-reactant": 100}}, "surfaces": {"W(110)": {"is": "bare W(110)", "work_function_eV": {"r²SCAN+rVV10": 4.99}}, "SiO₂": {"is": "amorphous SiO₂ with 4.1 OH per nm²", "note": "This is one patch of 1.5 nm² of one glass, whose sites differ from each other and from other patches'. It has strained small rings, and hollows about 5 Å deep.", "slab's_band_edges_from_the_vacuum_eV": {"r²SCAN+rVV10": {"highest_filled": -8.15, "lowest_empty": -1.93}, "HSE06-D3(BJ)": {"highest_filled": -9.09, "lowest_empty": -1.75}}}}, "precursor_on_the_clean_surfaces": {"W(110)": {"cell": "1.13 nm², 64 atoms before the gas, 3×3 k-points and 540 eV", "doubts": ["Some of these results are doubtful; see the notes after them."], "whole_molecule": {"held_by": "2 bonds between its Si and the face's W and 4 bonds between its O and the face's W", "shortest_distances_Å": {"its Si to the face's W": 2.66, "its O to the face's W": 2.16}, "its_most_stretched_bond": "Si–O, by 22%", "bader_charge_of_the_bound_molecule_e": -1.03, "binding_energy_eV": {"r²SCAN+rVV10": -2.05, "rev-vdW-DF2": -1.57, "optB88-vdW": -1.61, "spread": "0.48 eV (23%)"}, "vibrations": "calculated", "desorption": {"log10_prefactor_per_second_at_250_C": 20.9, "log10_rate_constant_per_second": {"r²SCAN+rVV10": [-3.9, 0.8, 4.0], "rev-vdW-DF2": [1.8, 5.5, 7.9], "optB88-vdW": [1.3, 5.1, 7.6], "spread": [5.7, 4.7, 3.9]}}}, "fastest_reaction_by_r²SCAN+rVV10_at_250_C": {"equation": "Si(OH)(OtBu)₃ → Si(OH)(OtBu)₂* + OtBu*", "doubts": ["Some of these results are doubtful; see the notes after them."], "sort": "scission of its Si–OtBu bond", "lengths_at_its_top_Å": {"Si–O, parting": 1.96}, "bader_charge_of_the_gas's_atoms_at_its_end_e": -1.26, "barrier_eV": {"r²SCAN+rVV10": 0.19, "rev-vdW-DF2": 0.08, "optB88-vdW": 0.06, "spread": "0.13 eV (68%)"}, "top_eV": {"r²SCAN+rVV10": -1.87, "rev-vdW-DF2": -1.49, "optB88-vdW": -1.55, "spread": "0.38 eV (20%)"}, "reaction_energy_eV": {"r²SCAN+rVV10": -3.33, "rev-vdW-DF2": -2.8, "optB88-vdW": -2.87, "spread": "0.53 eV (16%)"}, "vibrations": "calculated and estimated", "log10_prefactor_per_second_at_250_C": 12.8, "notes_on_the_results": {"doubts": ["On its path the molecule comes near its periodic image, so the values include that contact.", "Its reaction energy is that of a lower form of the product, to which no way was calculated."]}}, "log10_rate_of_the_fastest_reaction_per_site_per_second": {"r²SCAN+rVV10": [4.2, 4.2, 4.1], "rev-vdW-DF2": [4.2, 4.2, 4.1], "optB88-vdW": [4.2, 4.2, 4.1], "spread": [0.0, 0.0, 0.0]}, "other_reactions": [{"equation": "Si(OH)(OtBu)₃ → Si(OtBu)₃* + OH*", "doubts": ["Some of these results are doubtful; see the notes after them."], "r²SCAN+rVV10": {"reaction_energy_eV": -2.61}, "notes_on_the_results": {"doubts": ["On its path the molecule comes near its periodic image, so the values include that contact."]}}, {"equation": "Si(OH)(OtBu)₃ → C₁₂H₂₇O₄Si* + H*, by C–H scission", "doubts": ["Some of these results are doubtful; see the notes after them."], "r²SCAN+rVV10": {"reaction_energy_eV": -2.7}, "notes_on_the_results": {"doubts": ["On its path the molecule comes near its periodic image, so the values include that contact."]}}], "notes_on_the_results": {"doubts": ["The bound molecule comes within 2.5 Å of its periodic image, so its energy includes that contact.", "The bound molecule has a bond far longer than in the gas (Si–O, by 22%), so it's only loosely called whole."]}}, "SiO₂": {"cell": "1.45 nm², 101 atoms before the gas, 1×1 k-points and 540 eV", "whole_molecule": {"held_by": "2 hydrogen bonds between its O and the face's H", "shortest_distances_Å": {"its O to the face's H": 1.61}, "bader_charge_of_the_bound_molecule_e": 0.08, "binding_energy_eV": {"r²SCAN+rVV10": -1.54, "rev-vdW-DF2": -1.44, "optB88-vdW": -1.87, "HSE06-D3(BJ)": -1.63, "ωB97M-V": -1.57, "spread": "0.43 eV (28%)"}, "vibrations": "calculated", "desorption": {"log10_prefactor_per_second_at_250_C": 19.8, "log10_rate_constant_per_second": {"r²SCAN+rVV10": [2.5, 5.8, 8.0], "rev-vdW-DF2": [3.6, 6.7, 8.8], "optB88-vdW": [-1.4, 2.7, 5.4], "HSE06-D3(BJ)": [1.4, 4.9, 7.3], "ωB97M-V": [2.2, 5.6, 7.8], "spread": [5.0, 4.0, 3.4]}}}, "fastest_reaction_by_r²SCAN+rVV10_at_250_C": {"equation": "Si(OH)(OtBu)₃ → C₁₂H₂₇O₄Si* + H*, by O–H scission, opening one of the face's Si–O bonds", "doubts": ["Some of these results are doubtful; see the notes after them."], "sort": "scission of its O–H bond", "lengths_at_its_top_Å": {"O–H, parting": 1.16, "O–Si, parting": 1.85, "H–O, forming": 1.24, "O–Si, forming": 1.78}, "bader_charge_of_the_gas's_atoms_at_its_end_e": -0.14, "barrier_eV": {"r²SCAN+rVV10": 1.27, "rev-vdW-DF2": 1.26, "optB88-vdW": 1.32, "HSE06-D3(BJ)": 1.3, "ωB97M-V": 1.3, "spread": "0.06 eV (5%)"}, "top_eV": {"r²SCAN+rVV10": -0.26, "rev-vdW-DF2": -0.18, "optB88-vdW": -0.54, "HSE06-D3(BJ)": -0.33, "ωB97M-V": -0.26, "spread": "0.36 eV (138%)"}, "reaction_energy_eV": {"r²SCAN+rVV10": -1.61, "rev-vdW-DF2": -1.4, "optB88-vdW": -1.84, "HSE06-D3(BJ)": -1.61, "ωB97M-V": -1.69, "spread": "0.44 eV (27%)"}, "vibrations": "calculated", "log10_prefactor_per_second_at_250_C": 12.6, "notes_on_the_results": {"doubts": ["By r²SCAN+rVV10 at 250 °C its product mostly falls back, so its rate rests on the assumed further step, and would be higher if that is quicker.", "Its reaction energy is that of a lower form of the product, to which no way was calculated."]}}, "log10_rate_of_the_fastest_reaction_per_site_per_second": {"r²SCAN+rVV10": [-1.6, -2.0, -2.8], "rev-vdW-DF2": [-1.9, -3.7, -3.6], "optB88-vdW": [-2.2, -1.2, -0.5], "HSE06-D3(BJ)": [-2.0, -2.0, -2.6], "ωB97M-V": [-1.9, -1.3, -2.9], "spread": [0.6, 2.5, 3.1]}, "other_reactions": [{"equation": "O–H* + Si(OH)(OtBu)₃ → O–Si(OH)(OtBu)₂* + tBuOH", "r²SCAN+rVV10": {"reaction_energy_with_the_by_product_in_the_gas_eV": -1.13}}, {"equation": "OH* + Si(OH)(OtBu)₃ → C₁₂H₂₇O₄Si* + H₂O", "r²SCAN+rVV10": {"reaction_energy_with_the_by_product_in_the_gas_eV": -0.79, "the_same_with_the_product_settled_to_a_lower_form_which_the_rates_do_not_use_eV": -0.9}}, {"equation": "O–H* + Si(OH)(OtBu)₃ → O–Si(OtBu)₃* + H₂O", "r²SCAN+rVV10": {"top_eV": 0.05, "reaction_energy_with_the_by_product_in_the_gas_eV": -1.06}}]}}, "inhibitor_on_the_clean_surfaces": {"W(110)": {"cell": "1.13 nm², 64 atoms before the gas, 3×3 k-points and 510 eV", "whole_molecule": {"held_by": "1 bond between its N and the face's W", "shortest_distances_Å": {"its N to the face's W": 2.41}, "its_most_stretched_bond": "Si–N, by 6%", "bader_charge_of_the_bound_molecule_e": -0.08, "binding_energy_eV": {"r²SCAN+rVV10": -1.38, "rev-vdW-DF2": -1.11, "optB88-vdW": -1.14, "spread": "0.27 eV (20%)"}, "vibrations": "calculated", "desorption": {"log10_prefactor_per_second_at_250_C": 19.1, "log10_rate_constant_per_second": {"r²SCAN+rVV10": [3.1, 6.2, 8.3], "rev-vdW-DF2": [6.4, 8.8, 10.5], "optB88-vdW": [6.1, 8.6, 10.2], "spread": [3.3, 2.6, 2.2]}}}, "fastest_reaction_by_r²SCAN+rVV10_at_250_C": {"equation": "SiMe₃(NMe₂) → C₅H₁₄NSi* + H*, by C–H scission", "doubts": ["Some of these results are doubtful; see the notes after them."], "sort": "scission of one of its C–H bonds", "lengths_at_its_top_Å": {"C–H, parting": 1.39}, "bader_charge_of_the_gas's_atoms_at_its_end_e": -1.13, "barrier_eV": {"r²SCAN+rVV10": 0.32, "rev-vdW-DF2": 0.34, "optB88-vdW": 0.43, "spread": "0.11 eV (34%)"}, "top_eV": {"r²SCAN+rVV10": -1.06, "rev-vdW-DF2": -0.76, "optB88-vdW": -0.7, "spread": "0.36 eV (34%)"}, "reaction_energy_eV": {"r²SCAN+rVV10": -2.61, "rev-vdW-DF2": -2.16, "optB88-vdW": -2.03, "spread": "0.58 eV (22%)"}, "vibrations": "calculated", "log10_prefactor_per_second_at_250_C": 12.1, "notes_on_the_results": {"doubts": ["Its reaction energy is that of a lower form of the product, to which no way was calculated."]}}, "log10_rate_of_the_fastest_reaction_per_site_per_second": {"r²SCAN+rVV10": [5.4, 5.3, 5.3], "rev-vdW-DF2": [5.4, 5.3, 4.8], "optB88-vdW": [5.4, 5.2, 4.4], "spread": [0.0, 0.1, 0.9]}, "other_reactions": [{"equation": "SiMe₃(NMe₂) → SiMe₃* + NMe₂*", "doubts": ["Some of these results are doubtful; see the notes after them."], "r²SCAN+rVV10": {"reaction_energy_eV": -2.57}, "notes_on_the_results": {"doubts": ["No path was found.", "On its path the molecule comes near its periodic image, so the values include that contact."]}}]}, "SiO₂": {"cell": "1.45 nm², 101 atoms before the gas, 1×1 k-points and 540 eV", "whole_molecule": {"held_by": "1 hydrogen bond between its N and the face's H", "shortest_distances_Å": {"its N to the face's H": 1.61}, "its_most_stretched_bond": "Si–N, by 3%", "bader_charge_of_the_bound_molecule_e": 0.12, "binding_energy_eV": {"r²SCAN+rVV10": -1.08, "rev-vdW-DF2": -1.06, "optB88-vdW": -1.3, "HSE06-D3(BJ)": -1.18, "ωB97M-V": -1.06, "spread": "0.24 eV (22%)"}, "vibrations": "calculated", "desorption": {"log10_prefactor_per_second_at_250_C": 18.4, "log10_rate_constant_per_second": {"r²SCAN+rVV10": [6.5, 8.8, 10.3], "rev-vdW-DF2": [6.8, 9.0, 10.5], "optB88-vdW": [4.0, 6.7, 8.6], "HSE06-D3(BJ)": [5.4, 7.9, 9.6], "ωB97M-V": [6.9, 9.1, 10.6], "spread": [2.9, 2.4, 2.0]}}}, "fastest_reaction_by_r²SCAN+rVV10_at_250_C": {"equation": "O–H* + SiMe₃(NMe₂) → O–SiMe₃* + HNMe₂", "doubts": ["Some of these results are doubtful; see the notes after them."], "sort": "exchange of its NMe₂ with the face's O–H", "lengths_at_its_top_Å": {"O–H, parting": 2.16, "H–N, forming": 1.02, "Si–O, forming": 1.93}, "barrier_eV": {"r²SCAN+rVV10": 0.45, "rev-vdW-DF2": 0.48, "optB88-vdW": 0.43, "HSE06-D3(BJ)": 0.54, "ωB97M-V": 0.38, "spread": "0.16 eV (36%)"}, "top_eV": {"r²SCAN+rVV10": -0.64, "rev-vdW-DF2": -0.59, "optB88-vdW": -0.87, "HSE06-D3(BJ)": -0.64, "ωB97M-V": -0.68, "spread": "0.28 eV (44%)"}, "reaction_energy_with_the_by_product_in_the_gas_eV": {"r²SCAN+rVV10": -0.99, "rev-vdW-DF2": -0.92, "optB88-vdW": -1.02, "HSE06-D3(BJ)": -1.01, "ωB97M-V": -1.0, "spread": "0.10 eV (10%)"}, "desorption_barrier_of_the_by_product_eV": {"r²SCAN+rVV10": 0.51, "rev-vdW-DF2": 0.47, "optB88-vdW": 0.66, "HSE06-D3(BJ)": 0.54, "ωB97M-V": 0.54, "spread": "0.19 eV (37%)"}, "vibrations": "calculated", "log10_prefactor_per_second_at_250_C": 12.1, "notes_on_the_results": {"doubts": ["An approximate top stands in for its transition state, so its rate is rough.", "Its top is a saddle that a separate search of ours found, and wasn't converged again here."]}}, "log10_rate_of_the_fastest_reaction_per_site_per_second": {"r²SCAN+rVV10": [4.4, 3.3, 2.6], "rev-vdW-DF2": [3.8, 2.8, 2.2], "optB88-vdW": [5.2, 5.1, 4.4], "HSE06-D3(BJ)": [4.1, 3.3, 2.6], "ωB97M-V": [4.8, 3.7, 2.9], "spread": [1.4, 2.3, 2.2]}}}, "inhibitor_layers": {"W(110)": {"form": "a layer of SiC₅H₁₄N from SiMe₃(NMe₂), held by C–W and N–W bonds (SiMe₃(NMe₂) → SiC₅H₁₄N* + ½ H₂)", "molecules_in_the_cell": 3, "molecules_per_nm2": 2.0, "height_Å": 5.4, "bonds_to_the_face": {"Si–W": {"for_each_molecule": 0.3, "mean_Å": 3.18}, "C–W": {"for_each_molecule": 2.3, "mean_Å": 2.36}, "N–W": {"for_each_molecule": 1.0, "mean_Å": 2.4}}, "share_of_the_face_hidden_from_above": 0.84, "widest_opening_from_above_Å": 1.4, "widest_opening_with_one_missing_Å": 7.0, "energy_of_adding_the_first_eV": {"r²SCAN+rVV10": -1.63, "rev-vdW-DF2": -1.39, "optB88-vdW": -1.34, "spread": "0.29 eV (18%)"}, "loss_by_heat": {"equation": "C₅H₁₄NSi* → CH₂* + C₄H₁₂NSi*", "doubts": ["Only the scission of one of each molecule's Si–C bonds was searched. Its other bonds may part far sooner.", "Some of these results are doubtful; see the notes after them."], "top_eV": {"r²SCAN+rVV10": 0.15, "rev-vdW-DF2": 0.16, "optB88-vdW": 0.23, "spread": "0.08 eV (53%)"}, "reaction_energy_eV": {"r²SCAN+rVV10": -0.3, "rev-vdW-DF2": -0.24, "optB88-vdW": -0.12, "spread": "0.18 eV (60%)"}, "vibrations": "calculated and estimated", "log10_rate_of_crossing_its_top_per_molecule_per_second": {"r²SCAN+rVV10": [10.7, 11.0, 11.3], "rev-vdW-DF2": [10.5, 10.9, 11.1], "optB88-vdW": [9.7, 10.2, 10.6], "spread": [1.0, 0.8, 0.7]}, "notes_on_the_results": {"doubts": ["By r²SCAN+rVV10 at 250 °C its product mostly falls back, so its rate of crossing is an upper limit on its decomposing by this path.", "In C₅H₁₄NSi* → CH₂* + C₄H₁₂NSi* nothing was followed to the gas. Its products lie where the path ended, which may be far above their lowest places. So the molecule may decompose nearly as fast as it crosses that top."]}}, "loss_by_H₂O": {"equation": "C₅H₁₄NSi* + H₂O → SiMe₃(NMe₂) + OH*", "doubts": ["Some of these results are doubtful; see the notes after them."], "top_eV": {"r²SCAN+rVV10": 0.29, "rev-vdW-DF2": 0.3, "optB88-vdW": 0.22, "spread": "0.08 eV (28%)"}, "reaction_energy_with_the_by_product_in_the_gas_eV": {"r²SCAN+rVV10": 0.43, "rev-vdW-DF2": 0.32, "optB88-vdW": 0.3, "spread": "0.13 eV (30%)"}, "the_same_with_the_product_settled_to_a_lower_form_which_the_rates_do_not_use_eV": {"r²SCAN+rVV10": 0.1, "rev-vdW-DF2": 0.02, "optB88-vdW": 0.02, "spread": "0.08 eV (80%)"}, "vibrations": "calculated", "log10_rate_per_molecule_per_second": {"r²SCAN+rVV10": [-1.4, -0.8, -0.4], "rev-vdW-DF2": [-1.6, -1.0, -0.5], "optB88-vdW": [-0.6, -0.1, 0.2], "spread": [1.0, 0.9, 0.7]}, "notes_on_the_results": {"doubts": ["The layer is crowded, in that its weakest molecule gains 0.3 eV less than a lone one in r²SCAN+rVV10. Any one molecule's loss can relieve that, so a fast loss may only thin the layer."]}}}, "SiO₂": {"form": "a layer of SiC₃H₉ from SiMe₃(NMe₂), held by Si–O bonds, in place of some of the face's H (SiMe₃(NMe₂) + H* → SiC₃H₉* + C₂H₇N)", "molecules_in_the_cell": 4, "molecules_per_nm2": 2.8, "height_Å": 3.1, "bonds_to_the_face": {"Si–O": {"for_each_molecule": 1.0, "mean_Å": 1.67}}, "share_of_the_face_hidden_from_above": 0.79, "widest_opening_from_above_Å": 3.2, "widest_opening_with_one_missing_Å": 5.1, "face's_protons_left_in_the_cell": {"O–H": 2}, "energy_of_adding_the_first_eV": {"r²SCAN+rVV10": -1.06, "rev-vdW-DF2": -0.97, "optB88-vdW": -1.11, "HSE06-D3(BJ)": -1.12, "ωB97M-V": -1.06, "spread": "0.15 eV (14%)"}, "loss_by_heat": {"equation": "C₃H₉OSi* + H* → C₃H₁₀OSi", "doubts": ["Some of these results are doubtful; see the notes after them."], "top_eV": {"r²SCAN+rVV10": 1.49, "rev-vdW-DF2": 1.39, "optB88-vdW": 1.46, "HSE06-D3(BJ)": 1.59, "ωB97M-V": 1.52, "spread": "0.20 eV (13%)"}, "reaction_energy_with_the_by_product_in_the_gas_eV": {"r²SCAN+rVV10": 2.16, "rev-vdW-DF2": 1.95, "optB88-vdW": 2.21, "HSE06-D3(BJ)": 2.31, "ωB97M-V": 2.17, "spread": "0.36 eV (17%)"}, "vibrations": "calculated and estimated", "log10_rate_per_molecule_per_second": {"r²SCAN+rVV10": [-5.6, -1.4, 1.1], "rev-vdW-DF2": [-3.7, -0.4, 1.9], "optB88-vdW": [-6.0, -1.5, 1.2], "HSE06-D3(BJ)": [-7.2, -2.5, 0.2], "ωB97M-V": [-5.7, -1.7, 0.8], "spread": [3.5, 2.1, 1.7]}, "notes_on_the_results": {"doubts": ["Its top has no imaginary vibration among the atoms that were moved, so it's very flat, or needs more of the face to move.", "A path with a saddle 0.28 eV lower was passed over, for its poorer product or its other stages.", "The step C₃H₉OSi* + H* → C₃H₁₀OSi uses up a cell's 2 remaining acidic H, so by itself it can take at most 2 of its 4 molecules, and only thins the layer.", "The layer is crowded, in that its weakest molecule gains 0.4 eV less than a lone one in r²SCAN+rVV10. Any one molecule's loss can relieve that, so a fast loss may only thin the layer."]}}, "loss_by_H₂O": {"equation": "C₃H₉Si* + H₂O → C₃H₁₀OSi + H*", "doubts": ["Some of these results are doubtful; see the notes after them."], "top_eV": {"rev-vdW-DF2": 1.15, "HSE06-D3(BJ)": 1.27, "ωB97M-V": 1.22}, "reaction_energy_with_the_by_product_in_the_gas_eV": {"rev-vdW-DF2": 0.29, "optB88-vdW": 0.51, "HSE06-D3(BJ)": 0.46, "ωB97M-V": 0.45}, "vibrations": "calculated", "log10_rate_per_molecule_per_second": {"rev-vdW-DF2": [-12.5, -9.8], "HSE06-D3(BJ)": [-14.0, -11.0, -9.0], "ωB97M-V": [-13.4, -10.5, -8.6]}, "notes_on_the_results": {"doubts": ["The layer is crowded, in that its weakest molecule gains 0.4 eV less than a lone one in r²SCAN+rVV10. Any one molecule's loss can relieve that, so a fast loss may only thin the layer."]}}}}, "precursor_on_a_full_layer": {"W(110)": {"note": "These take the layer as given, though r²SCAN+rVV10 doesn't show it to stay at 150 or 250 or 350 °C.", "cell": "1.48 nm², with 147 atoms in the slab and its layer, 2×2 k-points and a cutoff of 540 eV", "not_searched": ["The clean face's reaction Si(OH)(OtBu)₃ → C₁₂H₂₇O₄Si* + H*, by C–H scission wasn't searched here."], "whole_molecule": {"held_by": "no bond or hydrogen bond, going by distances", "shortest_distances_Å": {"its H to an inhibitor's H": 2.04}, "height_of_its_Si_above_the_undisturbed_layer's_highest_heavy_atom_Å": 1.8, "bader_charge_of_the_bound_molecule_e": -0.01, "binding_energy_eV": {"r²SCAN+rVV10": -0.85, "rev-vdW-DF2": -0.78, "optB88-vdW": -1.13, "spread": "0.35 eV (41%)"}, "vibrations": "estimated", "desorption": {"log10_prefactor_per_second_at_250_C": 19.7, "log10_rate_constant_per_second": {"r²SCAN+rVV10": [10.8, 12.6, "at once"], "rev-vdW-DF2": [11.7, "at once", "at once"], "optB88-vdW": [7.6, 9.9, 11.5], "spread": [4.1, null, null]}}}, "fastest_reaction_by_r²SCAN+rVV10_at_250_C": {"equation": "Si(OH)(OtBu)₃ → Si(OtBu)₃* + OH*, where the product has changes beyond this equation (1 O–H bond parted and 1 Si–H bond formed)", "doubts": ["Some of these results are doubtful; see the notes after them."], "sort": "scission of its Si–OH bond", "lengths_at_its_top_Å": {"Si–O, parting": 2.53}, "barrier_eV": {"r²SCAN+rVV10": 3.33, "rev-vdW-DF2": 3.28, "optB88-vdW": 3.21, "spread": "0.12 eV (4%)"}, "top_eV": {"r²SCAN+rVV10": 2.48, "rev-vdW-DF2": 2.5, "optB88-vdW": 2.08, "spread": "0.42 eV (17%)"}, "vibrations": "estimated", "log10_prefactor_per_second_at_250_C": 11.5, "notes_on_the_results": {"doubts": ["Its saddle wasn't followed down to the reactants and the products.", "Its product is a neutral SiC₁₂H₂₈O₃ with no bond to the face or the layer, which could desorb. That wasn't calculated, so its rate isn't that of anything's staying, and leaves out any escape before that product falls back.", "Other bonds changed too, or an inhibitor was pushed up, and the energies include that.", "The single point of the reaction's top lies 0.15 eV below the run that made its structure, so the two are probably in different electronic states."]}}, "log10_rate_of_the_fastest_reaction_per_site_per_second": {"r²SCAN+rVV10": [-33.6, -28.0, -24.2], "rev-vdW-DF2": [-33.9, -28.2, -24.4], "optB88-vdW": [-28.9, -24.2, -21.0], "spread": [5.0, 4.0, 3.4]}}, "SiO₂": {"note": "These take the layer as given, though r²SCAN+rVV10 doesn't show it to stay at 350 °C.", "cell": "1.45 nm², with 149 atoms in the slab and its layer, 1×1 k-points and a cutoff of 540 eV", "not_searched": ["The clean face's reaction O–H* + Si(OH)(OtBu)₃ → O–Si(OtBu)₃* + H₂O wasn't searched here.", "The clean face's reaction O–H* + Si(OH)(OtBu)₃ → O–Si(OH)(OtBu)₂* + tBuOH wasn't searched here."], "whole_molecule": {"held_by": "no bond or hydrogen bond, going by distances", "shortest_distances_Å": {"its H to an inhibitor's C": 2.5}, "height_of_its_Si_above_the_undisturbed_layer's_highest_heavy_atom_Å": 2.0, "bader_charge_of_the_bound_molecule_e": -0.01, "binding_energy_eV": {"r²SCAN+rVV10": -0.74, "rev-vdW-DF2": -0.68, "optB88-vdW": -1.04, "HSE06-D3(BJ)": -0.8, "ωB97M-V": -0.83, "spread": "0.36 eV (49%)"}, "vibrations": "estimated", "desorption": {"log10_rate_constant_per_second": {"r²SCAN+rVV10": [12.2, "at once", "at once"], "rev-vdW-DF2": [12.9, "at once", "at once"], "optB88-vdW": [8.5, 10.7, 12.1], "HSE06-D3(BJ)": [11.4, 13.0, "at once"], "ωB97M-V": [11.1, 12.7, "at once"], "spread": [4.4, null, null]}}}, "fastest_reaction_by_r²SCAN+rVV10_at_250_C": {"equation": "OH* + Si(OH)(OtBu)₃ → C₁₂H₂₇O₄Si* + H₂O", "sort": "condensation of its O–H with the face's O–H group", "lengths_at_its_top_Å": {"O–H, parting": 1.47, "Si–O, parting": 1.78, "H–O, forming": 1.04, "Si–O, forming": 2.02}, "barrier_eV": {"r²SCAN+rVV10": 2.79, "rev-vdW-DF2": 3.0, "optB88-vdW": 2.85, "HSE06-D3(BJ)": 2.97, "ωB97M-V": 2.61, "spread": "0.39 eV (14%)"}, "top_eV": {"r²SCAN+rVV10": 2.05, "rev-vdW-DF2": 2.33, "optB88-vdW": 1.8, "HSE06-D3(BJ)": 2.17, "ωB97M-V": 1.78, "spread": "0.55 eV (27%)"}, "reaction_energy_with_the_by_product_in_the_gas_eV": {"r²SCAN+rVV10": 1.9, "rev-vdW-DF2": 2.2, "optB88-vdW": 1.62, "HSE06-D3(BJ)": 1.92, "ωB97M-V": 1.45, "spread": "0.75 eV (39%)"}, "vibrations": "estimated", "log10_prefactor_per_second_at_250_C": 10.7, "notes_on_the_results": {"doubts": ["In the learned potential its products didn't keep the equation's bonds while they lay together on the surface, so only their energy apart is given."]}}, "log10_rate_of_the_fastest_reaction_per_site_per_second": {"r²SCAN+rVV10": [-30.3, -25.5, -22.2], "rev-vdW-DF2": [-33.6, -28.1, -24.4], "optB88-vdW": [-27.3, -23.1, -20.2], "HSE06-D3(BJ)": [-31.7, -26.6, -23.1], "ωB97M-V": [-27.1, -22.9, -20.0], "spread": [6.5, 5.2, 4.4]}, "other_reactions": [{"equation": "Si(OH)(OtBu)₃ → C₁₂H₂₇O₄Si* + H*, by O–H scission, and then H₂O leaves to the gas", "doubts": ["Its way in between the inhibitors wasn't followed all the way from the gas, and may have a higher point.", "Some of these results are doubtful; see the notes after them."], "r²SCAN+rVV10": {"reaction_energy_with_the_by_product_in_the_gas_eV": 2.13}, "notes_on_the_results": {"doubts": ["Its saddle wasn't followed down to the reactants and the products."]}}]}}, "precursor_on_a_layer_with_one_molecule_missing": {"W(110)": {"note": "These take the layer as given, though r²SCAN+rVV10 doesn't show it to stay at 150 or 250 or 350 °C.", "cell": "1.48 nm², with 126 atoms in the slab and its layer, 2×2 k-points and a cutoff of 540 eV", "not_searched": ["The clean face's reaction Si(OH)(OtBu)₃ → C₁₂H₂₇O₄Si* + H*, by C–H scission wasn't searched here."], "whole_molecule": {"held_by": "no bond or hydrogen bond, going by distances", "shortest_distances_Å": {"its H to the face's W": 2.76}, "height_of_its_Si_above_the_undisturbed_layer's_highest_heavy_atom_Å": -0.3, "bader_charge_of_the_bound_molecule_e": -0.17, "binding_energy_eV": {"r²SCAN+rVV10": -1.42, "rev-vdW-DF2": -1.26, "optB88-vdW": -1.67, "spread": "0.41 eV (29%)"}, "vibrations": "estimated", "desorption": {"log10_prefactor_per_second_at_250_C": 19.7, "log10_rate_constant_per_second": {"r²SCAN+rVV10": [4.1, 7.1, 9.1], "rev-vdW-DF2": [6.0, 8.7, 10.4], "optB88-vdW": [1.1, 4.7, 7.0], "spread": [4.9, 4.0, 3.4]}}}, "fastest_reaction_by_r²SCAN+rVV10_at_250_C": {"equation": "Si(OH)(OtBu)₃ → Si(OtBu)₃* + OH*", "doubts": ["Some of these results are doubtful; see the notes after them."], "sort": "scission of its Si–OH bond", "lengths_at_its_top_Å": {"Si–O, parting": 2.09}, "barrier_eV": {"r²SCAN+rVV10": 1.28, "rev-vdW-DF2": 1.47, "optB88-vdW": 1.63, "spread": "0.35 eV (27%)"}, "top_eV": {"r²SCAN+rVV10": -0.14, "rev-vdW-DF2": 0.21, "optB88-vdW": -0.04, "spread": "0.35 eV (250%)"}, "reaction_energy_eV": {"r²SCAN+rVV10": -1.29, "rev-vdW-DF2": -0.83, "optB88-vdW": -1.07, "spread": "0.46 eV (36%)"}, "vibrations": "estimated", "log10_prefactor_per_second_at_250_C": 9.7, "notes_on_the_results": {"doubts": ["By r²SCAN+rVV10 at 250 °C its product mostly falls back, so its rate rests on the assumed further step, and would be higher if that is quicker, as when its parts move apart on the metal or one of them desorbs."]}}, "log10_rate_of_the_fastest_reaction_per_site_per_second": {"r²SCAN+rVV10": [-4.9, -6.2, -8.1], "rev-vdW-DF2": [-9.0, -10.5, -11.8], "optB88-vdW": [-9.2, -8.4, -9.9], "spread": [4.3, 4.3, 3.7]}, "other_reactions": [{"equation": "Si(OH)(OtBu)₃ → Si(OH)(OtBu)₂* + OtBu*", "doubts": ["Some of these results are doubtful; see the notes after them."], "r²SCAN+rVV10": {"reaction_energy_eV": -0.35}, "notes_on_the_results": {"doubts": ["At 250 °C its product mostly falls back.", "Its saddle wasn't followed down to the reactants and the products."]}}]}, "SiO₂": {"note": "These take the layer as given, though r²SCAN+rVV10 doesn't show it to stay at 350 °C.", "cell": "1.45 nm², with 137 atoms in the slab and its layer, 1×1 k-points and a cutoff of 540 eV", "not_searched": ["The clean face's reaction O–H* + Si(OH)(OtBu)₃ → O–Si(OtBu)₃* + H₂O wasn't searched here.", "The clean face's reaction O–H* + Si(OH)(OtBu)₃ → O–Si(OH)(OtBu)₂* + tBuOH wasn't searched here."], "whole_molecule": {"held_by": "hydrogen bonding of its H to the face's O", "shortest_distances_Å": {"its H to the face's O": 1.84}, "height_of_its_Si_above_the_undisturbed_layer's_highest_heavy_atom_Å": 1.2, "bader_charge_of_the_bound_molecule_e": -0.01, "binding_energy_eV": {"r²SCAN+rVV10": -0.93, "rev-vdW-DF2": -0.87, "optB88-vdW": -1.3, "HSE06-D3(BJ)": -1.0, "ωB97M-V": -1.03, "spread": "0.43 eV (46%)"}, "vibrations": "estimated", "desorption": {"log10_prefactor_per_second_at_250_C": 19.7, "log10_rate_constant_per_second": {"r²SCAN+rVV10": [9.9, 11.8, 13.0], "rev-vdW-DF2": [10.7, 12.4, "at once"], "optB88-vdW": [5.5, 8.3, 10.1], "HSE06-D3(BJ)": [9.0, 11.1, 12.4], "ωB97M-V": [8.7, 10.8, 12.2], "spread": [5.2, 4.1, null]}}}, "fastest_reaction_by_r²SCAN+rVV10_at_250_C": {"equation": "OH* + Si(OH)(OtBu)₃ → C₁₂H₂₇O₄Si* + H₂O", "sort": "condensation of its O–H with the face's O–H group", "lengths_at_its_top_Å": {"O–H, parting": 1.29, "Si–O, parting": 1.8, "H–O, forming": 1.14, "Si–O, forming": 1.9}, "barrier_eV": {"r²SCAN+rVV10": 1.55, "rev-vdW-DF2": 1.6, "optB88-vdW": 1.56, "HSE06-D3(BJ)": 1.65, "ωB97M-V": 1.55, "spread": "0.10 eV (6%)"}, "top_eV": {"r²SCAN+rVV10": 0.62, "rev-vdW-DF2": 0.74, "optB88-vdW": 0.27, "HSE06-D3(BJ)": 0.65, "ωB97M-V": 0.52, "spread": "0.47 eV (76%)"}, "reaction_energy_with_the_by_product_in_the_gas_eV": {"r²SCAN+rVV10": 0.35, "rev-vdW-DF2": 0.49, "optB88-vdW": 0.0, "HSE06-D3(BJ)": 0.27, "ωB97M-V": 0.09, "spread": "0.49 eV (140%)"}, "desorption_barrier_of_the_by_product_eV": {"r²SCAN+rVV10": 0.37, "rev-vdW-DF2": 0.24, "optB88-vdW": 0.34, "HSE06-D3(BJ)": 0.19, "ωB97M-V": 0.36, "spread": "0.18 eV (49%)"}, "vibrations": "calculated and estimated", "log10_prefactor_per_second_at_250_C": 12.4}, "log10_rate_of_the_fastest_reaction_per_site_per_second": {"r²SCAN+rVV10": [-10.7, -9.3, -8.3], "rev-vdW-DF2": [-12.0, -10.4, -9.2], "optB88-vdW": [-6.4, -5.8, -5.4], "HSE06-D3(BJ)": [-10.9, -9.5, -8.5], "ωB97M-V": [-9.4, -8.2, -7.4], "spread": [5.6, 4.6, 3.8]}, "other_reactions": [{"equation": "Si(OH)(OtBu)₃ → C₁₂H₂₇O₄Si* + H*, by O–H scission", "r²SCAN+rVV10": {"reaction_energy_eV": -1.0}}, {"equation": "O–[C₃H₉Si]* + Si(OH)(OtBu)₃ → O–Si(OtBu)₃* + [C₃H₉Si]OH, where the inhibitor's group is in square brackets", "doubts": ["Its way in between the inhibitors wasn't followed all the way from the gas, and may have a higher point."], "r²SCAN+rVV10": {"reaction_energy_with_the_by_product_in_the_gas_eV": 0.36}}]}}, "comparison": {"about": "These are calculated steps on ideal slabs, and no forecast of whether or where a film grows, even where the methods agree. A rule that we built on such steps called 22 of 50 published cases of selective deposition rightly (44%), where always saying “no selectivity” gets 25. What follows comes from the same states as the rates above. The precursor's uptake is how often an empty site gains it for at least a second. Where the bound molecule stays that long, every collision is assumed to count, less any that a calculated saddle before that state turns back. Otherwise it's the collisions times the chance of its likeliest reaction that leaves its central atom there. It has a range where a product can fall back or carry that atom off, or where the whole molecule, if it ignored its neighbours, would fill most sites but leaves within a second, as the further step that uses that state up takes a second or no time. Where r²SCAN+rVV10 has a by-product leave within that second, its calculated exit is the further step, and gives no range. By our own criterion the inhibitor stays where a lone molecule takes the layer's form within 100 s at 100 Pa, and then can't return to the gas within a second. A form that loses an H to a metal, or an acidic one to a bare metallic nitride's N or a metal's adsorbed O (whose hop to the metal is assumed), stays instead unless it's over 0.2 eV uphill in free energy, with that H adsorbed or gone as H₂ at 0.1 Pa, and always where we lack the H's energy. The layer is then taken to be complete, unless heat removes one of its molecules, or takes one over the top of a scission on a metal (other than a β hydrogen's), within a second, which may only thin it, and the precursor then has no rate. Nor has it where a form that wouldn't last crosses such a top, or loses one of two fragments other than H, sooner than it returns to the gas. Otherwise, where no form stays the surface is taken to be clean, though a few molecules may still break there, and where only another form does, whose layer wasn't calculated, the precursor has no rate. A layer is full by our own cut-off on what a further molecule gains, and a missing molecule's site is as it was before the inhibitor came. Further bonds, cross-links and reactions of a molecule's leftover ligands are left out, and only a few sorts of loss were searched. A form that has given off a by-product is assumed not to return, though on a hydroxylated oxide it might, by taking a neighbouring OH's proton.", "the_inhibitor's_fate": {"W(110)": {"note": "These leave out a possible way of decomposing, which wasn't searched.", "r²SCAN+rVV10": ["thins or decomposes", "thins or decomposes", "thins or decomposes"], "rev-vdW-DF2": ["thins or decomposes", "thins or decomposes", "thins or decomposes"], "optB88-vdW": ["thins or decomposes", "thins or decomposes", "thins or decomposes"]}, "SiO₂": {"r²SCAN+rVV10": ["stays", "stays", "is thinned by heat"], "rev-vdW-DF2": ["stays", "stays", "is thinned by heat"], "optB88-vdW": ["stays", "stays", "is thinned by heat"], "HSE06-D3(BJ)": ["stays", "stays", "is thinned by heat"], "ωB97M-V": ["stays", "stays", "is thinned by heat"]}}, "log10_of_the_precursor's_uptake_on_W(110)_over_that_on_SiO₂": {"without the inhibitor": {"r²SCAN+rVV10": ["0.0 to 4.1", "4.7 to 6.1", "5.1 to 6.9"], "rev-vdW-DF2": ["0.0 to 5.4", "5.5 to 7.8", "5.8 to 7.7"], "optB88-vdW": [0.0, "0.0 to 3.9", "2.9 to 4.6"], "spread": [5.4, 5.5, 3.1]}}, "at_250_C": {"the inhibitor": "By r²SCAN+rVV10, on W(110) the inhibitor thins or decomposes, and on SiO₂ it stays. On W(110) heat breaks up a better-held molecule of the layer in very roughly 10^-11 s (C₅H₁₄NSi* → CH₂* + C₄H₁₂NSi*, -0.3 eV), though its fragments may rejoin. What that leaves can differ from the calculated gap. On W(110) H₂O removes a better-held molecule of the layer in about 10^1 s (C₅H₁₄NSi* + H₂O → SiMe₃(NMe₂) + OH*, +0.4 eV), which may only thin it, as it's crowded. What that leaves can differ from the calculated gap. On SiO₂ the inhibitor's own barrier is rough, as its top is no saddle. On SiO₂ heat removes a better-held molecule of the layer in very roughly 10^1 s (C₃H₉OSi* + H* → C₃H₁₀OSi, +2.2 eV), but that uses up the acidic H, and so only thins it. What that leaves can differ from the calculated gap. On SiO₂ one more molecule would still lower the free energy, by about 0.5 eV. On SiO₂ our full layer is denser than most measured trimethylsilyl layers on silica, so a real one may block far less. The film's own surface is like SiO₂, so in this model further doses of the inhibitor would fare on the film as they do there.", "without the inhibitor": "By r²SCAN+rVV10, on W(110) the precursor is taken up by reacting (Si(OH)(OtBu)₃ → Si(OH)(OtBu)₂* + OtBu*), at about 10^4 s⁻¹. On SiO₂ the precursor is taken up by reacting (Si(OH)(OtBu)₃ → C₁₂H₂₇O₄Si* + H*, by O–H scission, opening one of the face's Si–O bonds), at about 10^-2 s⁻¹, or at about 10^-1 s⁻¹ if that product, which can fall back, is used up at once. Its calculated uptake is at least tenfold faster on W(110) by r²SCAN+rVV10 and rev-vdW-DF2, but left undecided between the two by optB88-vdW. It's over 1 s⁻¹ on both by optB88-vdW."}}, "run_times": {"about": "Measured hours of all the calculations that this pair draws on, most of which other records share. A card is a GPU.", "programs": ["dft", "dft", "PET-MAD-S 1.6.0", "simple-dftd3 1.7"], "r²SCAN+rVV10": {"core_hours": 2466.35}, "rev-vdW-DF2": {"core_hours": 198.01}, "optB88-vdW": {"core_hours": 189.39}, "HSE06-D3(BJ)": {"core_hours": 60.12, "card_hours": 0.13}, "ωB97M-V": {"core_hours": 167.05, "card_hours": 0.24}, "searches, and other runs": {"core_hours": 783.59, "card_hours": 0.34}}}